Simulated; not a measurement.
{"material": "RuAl(110) on YOF(0001) (rhombohedral oxyfluoride structure)", "family": "metal films on oxides and halides", "design": {"metal": "RuAl(110)", "substrate": "YOF(0001)"}, "interface": "RuAl(110) on YOF(0001) (rhombohedral oxyfluoride structure)", "metal_structure": "caesium chloride", "model": "A clean film on a clean face, at 0 K. It is strained to a common cell with at least six of its atoms to a layer, and never to a smaller one or a multiple of that, even where the two lattices match, so it usually meets the face at many different sites. The work of adhesion is the work to part them, or twice the metal's surface energy if that is less. The contact angle follows from it by the Young–Dupré equation.", "method": "r²SCAN+rVV10 with PAW at 450 eV, in the DFT code. The learned potential PET-MAD searched for the face's reconstruction and the film's placing, and DFT relaxed the lowest that it found, with the ceramic's lower half held and the film's outer layers rigid. There is no dipole correction. Each material's crystal and surface energy, and an insulator's band edges, were calculated once beforehand, and aren't among this design's timed runs.", "check_against_measurements": {"summary": "The work of adhesion was compared with published wetting, mostly read at second hand (Harding 1970, Ogino 1973, Li 1992, Gladkikh 2015, and others). Nearly all is of liquid drops, whose works were divided by 0.78, the median ratio of the liquids' measured tensions to the calculated surface energies. On 46 pairs, changes were 0.73 J/m² off, against 0.84 for predicting none, but changes of substrate alone were no better than predicting none, and Fe, Co and Ni on silica came out about 1 J/m² too low. So the least change is supported only for a change of metal. A single contact angle, fitted to all pairs, does better, at 0.60. Pairs that reacted in the laboratory were left out, though some are allowed here, such as Ti on MgO. The angle was not scored, and the height and the barrier are unchecked. Three pairs that were found later, on Y₂O₃ and BaTiO₃, were missed by 0.4 to 0.6 J/m², and leave those figures nearly as they are. Only 16 of the listed crystals were compared, so the rest are unchecked, as are films of Sb, Bi and compounds.", "properties": {"work of adhesion": {"bar": "missed, with an error in a change of 0.73 J/m² where at most 0.45 was allowed, and 73% of signs right where 80% were needed", "least_change_taken_as_resolved": "0.8 J/m²"}}, "failed": {"a work of adhesion's change between two substrates": "an error in a change of 0.68 J/m², against a bar of 0.45 and 0.60 for predicting no change"}}, "warnings": ["The film is perfectly ordered, and none of its elements is let gather at a face. Its contact angle is only formal."], "work_of_adhesion_J_per_m2": 0.48, "work_to_part_J_per_m2": 0.48, "work_to_part_before_sides_relax_J_per_m2": 0.6, "work_to_part_by_PET_MAD_J_per_m2": 0.4, "contact_angle_degrees": 145, "metal_surface_energy_J_per_m2": 2.7, "ceramic_surface_energy_mean_of_both_faces_J_per_m2": 0.68, "first_layer_above_highest_ceramic_atom_angstrom": 2.23, "first_layer_to_nearest_ceramic_atom": {"Al–F": {"least_angstrom": 2.01, "mean_angstrom": 2.9}, "Al–Y": {"least_angstrom": 3.66, "mean_angstrom": 3.82}, "Al–O": {"least_angstrom": 4.13, "mean_angstrom": 4.32}, "Ru–F": {"least_angstrom": 2.39, "mean_angstrom": 2.84}, "Ru–Y": {"least_angstrom": 3.6, "mean_angstrom": 3.78}, "Ru–O": {"least_angstrom": 4.09, "mean_angstrom": 4.29}}, "in_the_top_angstrom_of_a_cell_of_the_bare_face": "1 F", "area_angstrom2": 99.3, "film_principal_strains": [0.0226, -0.0316], "angle_as_laid_between_film_shortest_in_plane_bond_and_face_shortest_repeat_degrees": 8.9, "k_mesh": [3, 3, 1], "electron_barrier_with_HSE06_edges_eV": 3.07, "ceramic_HSE06_gap_on_its_mesh_eV": 6.66, "barrier_range_over_the_middle_atoms_eV": 0.14, "barrier_definition": "The bulk's HSE06 conduction edge, lined up on the electrostatic potential at the slab's middle atoms, less the slab's r²SCAN+rVV10 Fermi level. The range is the span of those atoms' line-ups. That span is between single sites of a thin, relaxed slab, and isn't the mean's error. In 173 test designs the innermost atoms alone moved the mean by at most about 0.25 eV.", "bulk_HSE06_and_r2SCAN_edges_seconds_on_16_CPUs": 13, "crystals": ["YOF is indexed in R-3m, with a = 3.786 Å, c = 18.834 Å, as DFT relaxed it. It started from the Crystallography Open Database's entry 2106385, which PET-MAD relaxed first.", "RuAl is indexed in Pm-3m, with a = 2.977 Å, as DFT relaxed it. It started from the Crystallography Open Database's entry 1527371, which PET-MAD relaxed first."], "structure_relaxed_by_PET_MAD": {"cell_angstrom": [[7.572, 6.558, 0.0], [-7.572, 6.558, 0.0], [0.0, 0.0, 30.858]], "elements": ["F", "F", "F", "F", "F", "F", "F", "F", "Y", "Y", "Y", "Y", "Y", "Y", "Y", "Y", "O", "O", "O", "O", "O", "O", "O", "O", "O", "O", "O", "O", "O", "O", "O", "O", "Y", "Y", "Y", "Y", "Y", "Y", "Y", "Y", "F", "F", "F", "F", "F", "F", "F", "F", "F", "F", "F", "F", "F", "F", "F", "F", "Y", "Y", "Y", "Y", "Y", "Y", "Y", "Y", "O", "O", "O", "O", "O", "O", "O", "O", "O", "O", "O", "O", "O", "O", "O", "O", "Y", "Y", "Y", "Y", "Y", "Y", "Y", "Y", "F", "F", "F", "F", "F", "F", "F", "F", "Al", "Al", "Al", "Al", "Al", "Al", "Al", "Al", "Ru", "Ru", "Ru", "Ru", "Ru", "Ru", "Ru", "Ru", "Al", "Al", "Al", "Al", "Al", "Al", "Al", "Al", "Ru", "Ru", "Ru", "Ru", "Ru", "Ru", "Ru", "Ru", "Al", "Al", "Al", "Al", "Al", "Al", "Al", "Al", "Ru", "Ru", "Ru", "Ru", "Ru", "Ru", "Ru", "Ru", "Al", "Al", "Al", "Al", "Al", "Al", "Al", "Al", "Ru", "Ru", "Ru", "Ru", "Ru", "Ru", "Ru", "Ru"], "positions_angstrom": [[-3.787, 6.556, 5.5], [-1.894, 9.835, 5.5], [-1.894, 3.278, 5.5], [-0.001, 6.556, 5.5], [1.892, 9.835, 5.5], [-0.001, 13.114, 5.5], [1.892, 3.278, 5.5], [3.785, 6.556, 5.5], [-1.894, 7.649, 6.562], [-0.0, 10.928, 6.562], [-0.0, 4.37, 6.562], [1.892, 7.649, 6.562], [-3.786, 4.37, 6.562], [-5.68, 7.649, 6.562], [3.786, 4.37, 6.562], [5.678, 7.649, 6.562], [-0.001, 8.742, 7.126], [-5.68, 5.464, 7.126], [1.892, 5.464, 7.126], [3.785, 8.742, 7.126], [-1.894, 5.464, 7.126], [-3.787, 8.742, 7.126], [5.678, 5.464, 7.126], [-0.001, 2.185, 7.126], [-1.893, 7.65, 8.813], [-0.0, 10.928, 8.813], [-0.0, 4.371, 8.813], [1.893, 7.65, 8.813], [-3.786, 4.371, 8.813], [-5.679, 7.65, 8.813], [3.786, 4.371, 8.813], [5.679, 7.65, 8.813], [-0.0, 8.743, 9.375], [-5.679, 5.464, 9.375], [1.893, 5.464, 9.375], [3.786, 8.743, 9.375], [-1.893, 5.464, 9.375], [-3.786, 8.743, 9.375], [5.679, 5.464, 9.375], [-0.0, 2.185, 9.375], [-3.786, 6.558, 10.426], [-1.893, 9.836, 10.426], [-1.893, 3.279, 10.426], [-0.0, 6.558, 10.426], [1.893, 9.836, 10.426], [0.0, 0.0, 10.426], [1.893, 3.279, 10.426], [3.786, 6.558, 10.426], [-0.001, 8.746, 11.839], [-5.676, 5.467, 11.844], [1.881, 5.474, 11.847], [3.79, 8.743, 11.843], [-1.897, 5.466, 11.845], [-3.787, 8.747, 11.84], [5.688, 5.469, 11.844], [0.002, 2.193, 11.836], [-3.792, 6.561, 12.854], [-1.896, 9.842, 12.846], [-1.896, 3.28, 12.864], [-0.008, 6.557, 12.858], [1.896, 9.841, 12.86], [0.016, 13.117, 12.858], [1.882, 3.287, 12.857], [3.794, 6.57, 12.845], [-1.898, 7.657, 13.439], [0.011, 10.92, 13.449], [-0.021, 4.368, 13.461], [1.887, 7.664, 13.44], [-3.788, 4.365, 13.449], [-5.681, 7.668, 13.443], [3.777, 4.384, 13.423], [5.707, 7.655, 13.441], [-3.805, 6.547, 15.131], [-1.906, 9.869, 15.134], [-1.919, 3.274, 15.197], [0.009, 6.551, 15.148], [1.905, 9.841, 15.203], [0.038, 13.088, 15.161], [1.886, 3.304, 15.158], [3.8, 6.586, 15.112], [-1.916, 7.664, 15.68], [-0.014, 10.912, 15.69], [-0.013, 4.374, 15.717], [1.885, 7.637, 15.667], [-3.777, 4.395, 15.706], [-5.672, 7.672, 15.702], [3.784, 4.404, 15.661], [5.709, 7.629, 15.686], [-0.121, 8.733, 16.754], [-5.574, 5.495, 16.912], [2.007, 5.51, 16.751], [3.738, 8.602, 16.933], [-1.896, 5.544, 16.762], [-3.808, 8.719, 16.724], [5.693, 5.535, 16.774], [-0.004, 2.169, 16.762], [-0.126, 11.394, 19.186], [6.498, 8.913, 19.071], [3.687, 8.11, 18.888], [2.718, 12.238, 18.957], [1.786, 16.284, 19.133], [5.582, 13.067, 19.067], [-2.946, 10.562, 19.138], [0.847, 7.281, 19.172], [-0.967, 8.966, 18.965], [-2.014, 13.02, 19.001], [2.653, 5.599, 18.948], [1.79, 9.762, 19.109], [0.803, 13.85, 19.052], [4.643, 10.611, 19.099], [3.703, 14.682, 18.943], [7.435, 11.36, 19.126], [0.361, 9.337, 21.143], [-0.607, 13.433, 21.129], [-3.43, 12.616, 21.085], [3.21, 10.174, 21.15], [2.273, 14.271, 21.096], [6.029, 10.979, 21.179], [5.095, 15.08, 21.08], [8.901, 11.809, 21.139], [-1.538, 10.962, 21.19], [5.07, 8.502, 21.122], [2.281, 7.706, 21.149], [1.329, 11.826, 21.15], [0.352, 15.89, 21.163], [4.146, 12.647, 21.133], [3.204, 16.723, 21.18], [6.983, 13.445, 21.178], [-0.111, 11.391, 23.253], [6.514, 8.932, 23.253], [3.675, 8.112, 23.253], [2.728, 12.211, 23.253], [1.782, 16.309, 23.253], [5.568, 13.03, 23.253], [-2.951, 10.571, 23.253], [0.835, 7.293, 23.253], [-1.058, 8.932, 23.253], [-2.004, 13.03, 23.253], [2.728, 5.653, 23.253], [1.782, 9.752, 23.253], [0.835, 13.85, 23.253], [4.621, 10.571, 23.253], [3.675, 14.67, 23.253], [7.461, 11.391, 23.253], [0.362, 9.342, 25.358], [-0.584, 13.44, 25.358], [-3.424, 12.621, 25.358], [3.202, 10.162, 25.358], [2.255, 14.26, 25.358], [6.041, 10.981, 25.358], [5.094, 15.08, 25.358], [8.88, 11.801, 25.358], [-1.531, 10.981, 25.358], [5.094, 8.522, 25.358], [2.255, 7.702, 25.358], [1.308, 11.801, 25.358], [0.362, 15.899, 25.358], [4.148, 12.621, 25.358], [3.201, 16.719, 25.358], [6.987, 13.44, 25.358]]}, "structure_relaxed_by_DFT": {"cell_angstrom": [[7.572, 6.558, 0.0], [-7.572, 6.558, 0.0], [0.0, 0.0, 30.858]], "elements": ["F", "F", "F", "F", "F", "F", "F", "F", "Y", "Y", "Y", "Y", "Y", "Y", "Y", "Y", "O", "O", "O", "O", "O", "O", "O", "O", "O", "O", "O", "O", "O", "O", "O", "O", "Y", "Y", "Y", "Y", "Y", "Y", "Y", "Y", "F", "F", "F", "F", "F", "F", "F", "F", "F", "F", "F", "F", "F", "F", "F", "F", "Y", "Y", "Y", "Y", "Y", "Y", "Y", "Y", "O", "O", "O", "O", "O", "O", "O", "O", "O", "O", "O", "O", "O", "O", "O", "O", "Y", "Y", "Y", "Y", "Y", "Y", "Y", "Y", "F", "F", "F", "F", "F", "F", "F", "F", "Al", "Al", "Al", "Al", "Al", "Al", "Al", "Al", "Ru", "Ru", "Ru", "Ru", "Ru", "Ru", "Ru", "Ru", "Al", "Al", "Al", "Al", "Al", "Al", "Al", "Al", "Ru", "Ru", "Ru", "Ru", "Ru", "Ru", "Ru", "Ru", "Al", "Al", "Al", "Al", "Al", "Al", "Al", "Al", "Ru", "Ru", "Ru", "Ru", "Ru", "Ru", "Ru", "Ru", "Al", "Al", "Al", "Al", "Al", "Al", "Al", "Al", "Ru", "Ru", "Ru", "Ru", "Ru", "Ru", "Ru", "Ru"], "positions_angstrom": [[-3.787, 6.556, 5.5], [-1.894, 9.835, 5.5], [-1.894, 3.278, 5.5], [-0.001, 6.556, 5.5], [1.892, 9.835, 5.5], [-0.001, 13.114, 5.5], [1.892, 3.278, 5.5], [3.785, 6.556, 5.5], [-1.894, 7.649, 6.562], [-0.0, 10.928, 6.562], [-0.0, 4.37, 6.562], [1.892, 7.649, 6.562], [-3.786, 4.37, 6.562], [-5.68, 7.649, 6.562], [3.786, 4.37, 6.562], [5.678, 7.649, 6.562], [-0.001, 8.742, 7.126], [-5.68, 5.464, 7.126], [1.892, 5.464, 7.126], [3.785, 8.742, 7.126], [-1.894, 5.464, 7.126], [-3.787, 8.742, 7.126], [5.678, 5.464, 7.126], [-0.001, 2.185, 7.126], [-1.893, 7.65, 8.813], [-0.0, 10.928, 8.813], [-0.0, 4.371, 8.813], [1.893, 7.65, 8.813], [-3.786, 4.371, 8.813], [-5.679, 7.65, 8.813], [3.786, 4.371, 8.813], [5.679, 7.65, 8.813], [-0.0, 8.743, 9.375], [-5.679, 5.464, 9.375], [1.893, 5.464, 9.375], [3.786, 8.743, 9.375], [-1.893, 5.464, 9.375], [-3.786, 8.743, 9.375], [5.679, 5.464, 9.375], [-0.0, 2.185, 9.375], [-3.786, 6.558, 10.426], [-1.893, 9.836, 10.426], [-1.893, 3.279, 10.426], [0.0, 6.558, 10.426], [1.893, 9.836, 10.426], [0.0, 0.0, 10.426], [1.893, 3.279, 10.426], [3.786, 6.558, 10.426], [-0.001, 8.734, 11.789], [-5.678, 5.459, 11.792], [1.878, 5.451, 11.796], [3.786, 8.741, 11.793], [-1.893, 5.457, 11.795], [-3.783, 8.739, 11.795], [5.691, 5.451, 11.792], [0.002, 2.188, 11.789], [-3.787, 6.557, 12.826], [-1.89, 9.828, 12.832], [-1.905, 3.264, 12.844], [-0.004, 6.54, 12.835], [1.901, 9.819, 12.839], [0.01, 13.102, 12.824], [1.887, 3.278, 12.841], [3.792, 6.551, 12.818], [-1.883, 7.644, 13.4], [0.019, 10.899, 13.406], [-0.025, 4.348, 13.425], [1.887, 7.637, 13.382], [-3.792, 4.372, 13.401], [-5.682, 7.657, 13.392], [3.786, 4.37, 13.384], [5.694, 7.64, 13.378], [-3.793, 6.56, 15.064], [-1.908, 9.843, 15.086], [-1.949, 3.236, 15.124], [0.021, 6.531, 15.094], [1.93, 9.789, 15.127], [0.004, 13.082, 15.06], [1.904, 3.298, 15.101], [3.797, 6.566, 15.05], [-1.896, 7.644, 15.648], [0.008, 10.908, 15.651], [-0.022, 4.345, 15.674], [1.887, 7.61, 15.631], [-3.791, 4.409, 15.658], [-5.683, 7.646, 15.646], [3.794, 4.386, 15.64], [5.708, 7.607, 15.635], [-0.081, 8.733, 16.66], [-5.678, 5.469, 16.616], [2.014, 5.498, 16.704], [3.744, 8.497, 16.937], [-1.901, 5.474, 16.584], [-3.807, 8.685, 16.69], [5.69, 5.504, 16.675], [0.012, 2.143, 16.602], [-0.078, 11.45, 19.27], [6.508, 8.93, 19.191], [3.706, 8.152, 18.918], [2.773, 12.293, 19.156], [1.773, 16.336, 19.227], [5.604, 13.16, 19.225], [-2.931, 10.606, 19.242], [0.857, 7.326, 19.259], [-0.953, 9.025, 19.094], [-1.989, 13.057, 19.113], [2.678, 5.65, 19.062], [1.84, 9.828, 19.211], [0.838, 13.883, 19.168], [4.684, 10.662, 19.203], [3.697, 14.733, 19.02], [7.411, 11.397, 19.239], [0.385, 9.39, 21.273], [-0.589, 13.483, 21.264], [-3.419, 12.654, 21.213], [3.232, 10.229, 21.288], [2.291, 14.322, 21.231], [6.047, 11.026, 21.324], [5.114, 15.136, 21.204], [8.919, 11.86, 21.264], [-1.512, 11.018, 21.29], [5.08, 8.549, 21.227], [2.305, 7.765, 21.242], [1.344, 11.874, 21.28], [0.366, 15.938, 21.278], [4.173, 12.692, 21.265], [3.212, 16.762, 21.277], [7.011, 13.498, 21.293], [-0.092, 11.439, 23.36], [6.534, 8.98, 23.36], [3.694, 8.161, 23.36], [2.748, 12.259, 23.36], [1.801, 16.357, 23.36], [5.587, 13.079, 23.36], [-2.931, 10.62, 23.36], [0.855, 7.341, 23.36], [-1.038, 8.98, 23.36], [-1.985, 13.079, 23.36], [2.748, 5.701, 23.36], [1.801, 9.8, 23.36], [0.855, 13.898, 23.36], [4.641, 10.62, 23.36], [3.694, 14.718, 23.36], [7.48, 11.439, 23.36], [0.382, 9.39, 25.465], [-0.565, 13.488, 25.465], [-3.404, 12.669, 25.465], [3.221, 10.21, 25.465], [2.275, 14.308, 25.465], [6.061, 11.029, 25.465], [5.114, 15.128, 25.465], [8.9, 11.849, 25.465], [-1.511, 11.029, 25.465], [5.114, 8.57, 25.465], [2.275, 7.751, 25.465], [1.328, 11.849, 25.465], [0.382, 15.948, 25.465], [4.168, 12.669, 25.465], [3.221, 16.767, 25.465], [7.007, 13.488, 25.465]]}, "notes_on_the_results": {"warnings": ["The ceramic's highest atom, from which the height is taken, is one F that stands 0.23 Å higher than the top of the bare face. It needn't have risen alone."]}, "run_times": ["search of a film's placings with PET-MAD (160 atoms): 103 s on 16 vCPUs (AMD EPYC).", "r²SCAN+rVV10 relaxation of a slab, 5 runs (64 to 160 atoms): 35 to 1,281 s each on 16 vCPUs (AMD EPYC, Intel Xeon).", "r²SCAN+rVV10 levels of a slab (160 atoms): 93 s on 16 vCPUs (AMD EPYC)."]}